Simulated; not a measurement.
{"material": "amorphous SiO₂/largely crystalline HfO₂ with an oxide layer of 75% La and 25% Nb", "family": "dipole layers between amorphous silica and largely crystalline hafnia", "design": {"dopant": "Nb", "codopant": "La", "share": 75}, "added_cations_1e14_per_cm2": {"La": 5.44, "Nb": 1.81}, "method": "Learned potentials made this structure. NEP89 quenched the two films, and PET-MAD relaxed them, and then, with every mass set to 25 u, melted the middle of the stack at 5000 K, held it at 3200 K for 4.5 ps, cooled it to 1400 K in 9 ps and then to 100 K, and relaxed it. r²SCAN at 500 eV (PAW, Γ point, dipole correction) then relaxed it for up to 12 steps, towards 0.12 eV/Å. Atoms tagged 0 stayed where the potentials put them, and those tagged 2 moved as one body. The undoped stacks' and crystalline oxides' values were calculated beforehand in the DFT code, with the same PAW files. A threshold shift is the vacuum step of a blank, which is the same stack with a layer of HfO₂, less this stack's.", "check_against_measurements": "This method missed its check: for six elements, differences between mean shifts were 0.32 V off, where 0.25 was allowed and predicting no change gives 0.44. That supports a large change's direction, and not its size. The other quantities are unchecked. No measured shift was compared for Nb.", "limits": "There is no silicon channel, gate metal or fixed charge, and the layer was put at the interface by hand. The potentials have no explicit long-range electrostatics. PET-MAD's energies favour large dipoles more than r²SCAN's do, so it probably exaggerates differences between layers. The slab's free faces can set its gap. The melt's height is fixed by an assumed volume for each oxide, which the added thickness mostly repeats.", "note": "This is one small glass. Its step scatters from glass to glass by 0.6 to 1.2 V, depending on the layer, so only the mean of many is a prediction. A state's shares are as the DFT code divides it among the atoms, and another division would give other shares.", "zero_of_the_shifts": "The blank only adds HfO₂ to HfO₂, which should shift nothing, yet its vacuum step lies 0.26 ± 0.05 V from that of the stack with no layer, for an unknown cause. So the zero of these shifts is unsure by about that much, and those from the blank were mostly more negative than the measured ones.", "threshold_shift_of_all_cells_V": {"mean": -0.548, "standard_error": 0.065, "cells": 128, "mean_from_the_stack_with_no_layer": -0.283}, "r2SCAN": {"vacuum_step_hafnia_less_silica_eV": -2.555, "slab_gap_eV": 1.261, "highest_filled_state_shares": {"O": 0.93, "Si": 0.07, "Hf": 0.0, "La": 0.0, "Nb": 0.0}, "lowest_empty_state_shares": {"O": 0.32, "Si": 0.0, "Hf": 0.07, "La": 0.0, "Nb": 0.61}, "threshold_shift_V": 1.289, "largest_force_left_eV_per_angstrom": 0.092, "dopants": {"La": {"effective_coordination_number": 5.01, "oxygen_bond_angstrom": 2.381, "share_of_its_oxygens_on_Si": 0.54, "share_of_its_oxygens_on_Hf": 0.57}, "Nb": {"effective_coordination_number": 5.29, "oxygen_bond_angstrom": 1.963, "share_of_its_oxygens_on_Si": 0.08, "share_of_its_oxygens_on_Hf": 0.75}}, "Si_O_Si_bridges": 40, "oxygens_on_one_Si": 16, "O_O_bonds": 0}, "structure_from_the_learned_potentials": {"cell_angstrom": [10.5, 10.5, 30.0], "elements": "O O Si O O O O O O Si Si O Si Si Si O O O Si O O O Si O O O Si Si O O Si O O O Si O Si O O Si O O O O O Si O Si O Si Si O O Si Si Si O O O O O Si O O O O Si Si O O O O Hf O O Hf Hf O O Hf O O O Hf O O O O O O O O O Hf O O O Hf Hf O O Hf O Hf O O Hf O Hf O Hf O O O Hf O Hf Hf O O O O O Hf Hf O Hf Hf Hf Hf O O O O O O Hf O O O O Hf O O O La O La La O O O Nb La O O La O O Nb O O O La O O", "tags": "0111101110000010111110111110000101101110001000100110001101101110110101012112212111112221121122221122211112222121211112222211211211111122112222221111111111111111111111", "positions_angstrom": [[4.499, 5.243, 8.252], [1.792, 2.371, 9.999], [5.817, 4.601, 12.076], [1.56, 0.415, 12.993], [7.284, 5.669, 15.714], [5.368, 9.921, 8.081], [4.487, 4.461, 12.935], [4.105, 2.099, 11.363], [2.327, 5.369, 16.414], [0.792, 3.009, 8.902], [7.914, 2.068, 6.628], [8.447, 5.785, 8.761], [2.76, 0.124, 5.887], [0.438, 2.083, 6.117], [8.363, 5.626, 12.69], [2.792, 8.955, 5.474], [8.894, 4.586, 13.834], [0.567, 8.354, 8.691], [0.286, 7.863, 10.126], [6.749, 5.66, 12.891], [0.017, 6.233, 10.301], [0.823, 3.657, 5.733], [6.308, 6.937, 15.864], [6.138, 1.126, 10.094], [7.084, 8.178, 15.14], [9.034, 7.059, 12.961], [2.78, 3.006, 11.12], [3.788, 9.513, 8.275], [1.086, 4.467, 8.183], [6.609, 2.054, 5.623], [2.963, 7.455, 6.305], [3.83, 6.909, 10.24], [4.731, 3.863, 5.997], [6.097, 0.792, 12.761], [4.237, 5.422, 9.819], [4.02, 1.155, 5.469], [0.381, 1.164, 16.056], [1.582, 8.068, 11.21], [0.692, 2.165, 14.766], [8.201, 5.135, 7.304], [9.337, 1.757, 5.874], [6.716, 5.608, 6.735], [1.971, 3.023, 12.559], [8.079, 3.522, 7.332], [2.84, 0.066, 7.507], [6.01, 0.874, 8.497], [5.637, 5.055, 10.55], [5.057, 2.26, 6.155], [9.622, 5.495, 6.534], [0.926, 1.878, 13.131], [5.673, 1.736, 11.516], [3.342, 8.028, 7.782], [1.396, 0.926, 5.427], [5.08, 5.308, 6.722], [3.165, 8.231, 10.85], [8.522, 4.674, 15.427], [7.493, 1.018, 7.818], [3.692, 8.488, 12.365], [1.518, 0.007, 16.189], [1.676, 6.366, 6.322], [3.122, 4.438, 10.465], [8.634, 8.518, 12.234], [9.934, 3.569, 9.67], [4.261, 6.503, 5.924], [3.526, 9.488, 9.894], [9.65, 8.691, 11.017], [0.707, 5.04, 6.671], [9.424, 5.117, 9.917], [0.707, 1.94, 7.699], [2.397, 7.759, 17.359], [5.08, 1.998, 7.768], [8.554, 4.934, 11.275], [9.038, 4.671, 23.034], [0.125, 7.83, 15.473], [4.924, 4.468, 17.069], [3.786, 2.085, 24.139], [7.286, 2.086, 24.141], [4.071, 2.345, 18.75], [5.535, 6.034, 24.514], [1.913, 8.858, 19.13], [2.106, 10.153, 20.882], [9.451, 0.402, 15.714], [7.476, 10.256, 18.918], [5.678, 9.151, 18.748], [0.282, 8.808, 22.758], [9.039, 3.229, 24.563], [3.786, 8.807, 22.755], [0.22, 7.556, 18.698], [5.862, 7.393, 17.37], [3.79, 6.086, 22.556], [6.963, 2.409, 18.699], [9.746, 5.214, 16.315], [7.28, 8.806, 22.756], [9.031, 9.92, 23.041], [7.284, 6.087, 22.556], [9.032, 0.786, 24.514], [1.84, 2.112, 20.123], [0.316, 6.098, 20.378], [5.534, 9.924, 23.044], [7.29, 3.557, 22.748], [2.035, 3.227, 24.557], [0.269, 0.951, 20.489], [5.504, 2.332, 20.763], [5.523, 3.765, 19.056], [9.101, 4.925, 20.855], [0.286, 6.088, 22.554], [5.539, 4.674, 23.032], [5.535, 0.789, 24.52], [0.283, 7.33, 24.144], [8.978, 10.117, 20.934], [3.784, 7.332, 24.144], [7.046, 7.939, 19.668], [9.03, 8.475, 24.568], [4.159, 7.765, 19.253], [8.991, 8.931, 15.524], [1.916, 7.476, 20.594], [7.451, 6.129, 20.452], [0.284, 2.084, 24.138], [2.034, 6.032, 24.51], [3.788, 3.556, 22.746], [2.034, 0.785, 24.511], [0.282, 0.837, 22.554], [8.673, 8.531, 17.446], [7.232, 1.204, 20.346], [7.281, 7.331, 24.145], [5.333, 10.161, 17.009], [0.692, 6.499, 16.983], [2.034, 9.919, 23.039], [3.996, 6.434, 17.366], [3.58, 6.283, 20.576], [5.522, 5.22, 20.818], [9.14, 2.082, 20.183], [2.014, 4.973, 20.96], [0.173, 10.017, 19.038], [3.792, 0.837, 22.557], [2.034, 8.474, 24.567], [3.753, 1.133, 20.336], [3.683, 9.646, 14.928], [7.282, 0.837, 22.557], [0.286, 3.557, 22.744], [5.531, 8.478, 24.573], [2.038, 4.671, 23.032], [9.035, 6.034, 24.512], [5.537, 3.231, 24.559], [5.374, 10.227, 20.532], [8.253, 1.811, 13.746], [9.183, 7.428, 20.592], [5.603, 9.092, 13.392], [2.18, 3.377, 18.112], [6.524, 3.091, 12.003], [3.264, 10.32, 18.524], [8.895, 9.575, 13.493], [3.585, 0.175, 16.484], [3.929, 4.105, 15.017], [0.293, 2.109, 17.359], [8.171, 3.155, 15.811], [8.945, 3.503, 18.265], [7.209, 5.039, 18.826], [3.537, 1.946, 16.033], [8.934, 8.867, 19.309], [7.096, 8.52, 11.857], [0.487, 5.044, 18.621], [3.652, 5.175, 18.952], [1.754, 8.93, 13.743], [9.96, 1.989, 12.489], [4.801, 6.58, 15.318]]}, "structure_after_r2SCAN": {"cell_angstrom": [10.5, 10.5, 30.0], "elements": "O O Si O O O O O O Si Si O Si Si Si O O O Si O O O Si O O O Si Si O O Si O O O Si O Si O O Si O O O O O Si O Si O Si Si O O Si Si Si O O O O O Si O O O O Si Si O O O O Hf O O Hf Hf O O Hf O O O Hf O O O O O O O O O Hf O O O Hf Hf O O Hf O Hf O O Hf O Hf O Hf O O O Hf O Hf Hf O O O O O Hf Hf O Hf Hf Hf Hf O O O O O O Hf O O O O Hf O O O La O La La O O O Nb La O O La O O Nb O O O La O O", "tags": "0111101110000010111110111110000101101110001000100110001101101110110101012112212111112221121122221122211112222121211112222211211211111122112222221111111111111111111111", "positions_angstrom": [[4.499, 5.243, 8.252], [1.752, 2.35, 10.028], [5.8, 4.62, 12.045], [1.583, 0.342, 13.09], [7.121, 5.549, 15.658], [5.368, 9.921, 8.081], [4.464, 4.435, 12.884], [4.078, 2.03, 11.339], [2.169, 5.235, 16.326], [0.792, 3.009, 8.902], [7.914, 2.068, 6.628], [8.447, 5.785, 8.761], [2.76, 0.124, 5.887], [0.438, 2.083, 6.117], [8.336, 5.639, 12.683], [2.792, 8.955, 5.474], [8.891, 4.616, 13.825], [0.611, 8.414, 8.694], [0.241, 7.911, 10.086], [6.728, 5.647, 12.894], [0.009, 6.274, 10.298], [0.823, 3.657, 5.733], [6.148, 6.823, 15.747], [6.15, 1.12, 10.09], [6.94, 8.05, 15.023], [8.962, 7.104, 12.958], [2.768, 2.96, 11.127], [3.788, 9.513, 8.275], [1.086, 4.467, 8.183], [6.609, 2.054, 5.623], [2.963, 7.455, 6.305], [3.636, 6.863, 10.175], [4.731, 3.863, 5.997], [6.067, 0.809, 12.743], [4.19, 5.42, 9.805], [4.02, 1.155, 5.469], [0.362, 1.044, 16.097], [1.508, 8.127, 11.224], [0.819, 2.099, 14.883], [8.201, 5.135, 7.304], [9.337, 1.757, 5.874], [6.716, 5.608, 6.735], [2.026, 2.96, 12.621], [8.079, 3.522, 7.332], [2.84, 0.066, 7.507], [6.01, 0.874, 8.497], [5.602, 5.169, 10.556], [5.057, 2.26, 6.155], [9.622, 5.495, 6.534], [0.982, 1.817, 13.23], [5.656, 1.746, 11.486], [3.342, 8.028, 7.782], [1.396, 0.926, 5.427], [5.08, 5.308, 6.722], [3.083, 8.216, 10.799], [8.391, 4.597, 15.376], [7.493, 1.018, 7.818], [3.657, 8.388, 12.316], [1.568, 0.005, 16.437], [1.676, 6.366, 6.322], [3.134, 4.378, 10.466], [8.509, 8.506, 12.139], [9.945, 3.59, 9.683], [4.261, 6.503, 5.924], [3.518, 9.482, 9.894], [9.575, 8.71, 10.98], [0.707, 5.04, 6.671], [9.434, 5.141, 9.911], [0.707, 1.94, 7.699], [2.277, 7.596, 17.325], [5.08, 1.998, 7.768], [8.551, 4.976, 11.266], [8.872, 4.522, 22.934], [0.044, 7.731, 15.388], [4.749, 4.301, 16.976], [3.62, 1.935, 24.04], [7.12, 1.936, 24.042], [3.924, 2.102, 18.572], [5.37, 5.884, 24.415], [1.763, 8.736, 19.032], [1.943, 9.99, 20.785], [9.54, 0.218, 15.58], [7.326, 10.106, 18.851], [5.496, 9.004, 18.67], [0.116, 8.658, 22.658], [8.873, 3.079, 24.464], [3.62, 8.657, 22.655], [0.043, 7.429, 18.605], [5.706, 7.297, 17.252], [3.624, 5.936, 22.456], [6.82, 2.254, 18.618], [9.557, 5.144, 16.336], [7.115, 8.656, 22.657], [8.865, 9.77, 22.942], [7.118, 5.937, 22.456], [8.866, 0.636, 24.414], [1.72, 1.934, 20.018], [0.161, 5.968, 20.279], [5.368, 9.774, 22.944], [7.125, 3.407, 22.648], [1.869, 3.077, 24.458], [0.113, 0.81, 20.383], [5.31, 2.175, 20.647], [5.357, 3.59, 18.914], [8.928, 4.781, 20.735], [0.121, 5.938, 22.455], [5.373, 4.524, 22.933], [5.369, 0.639, 24.421], [0.117, 7.181, 24.044], [8.842, 9.953, 20.84], [3.619, 7.182, 24.044], [6.908, 7.786, 19.552], [8.864, 8.325, 24.469], [4.099, 7.506, 19.186], [8.883, 8.786, 15.391], [1.778, 7.32, 20.453], [7.272, 5.98, 20.349], [0.119, 1.934, 24.038], [1.868, 5.882, 24.411], [3.623, 3.406, 22.646], [1.869, 0.635, 24.411], [0.116, 0.687, 22.455], [8.549, 8.464, 17.31], [7.069, 1.048, 20.26], [7.115, 7.181, 24.046], [5.349, 10.062, 16.943], [0.562, 6.379, 16.907], [1.868, 9.769, 22.939], [3.875, 6.264, 17.283], [3.428, 6.09, 20.474], [5.359, 5.038, 20.74], [8.979, 1.93, 20.131], [1.838, 4.818, 20.876], [0.025, 9.883, 18.945], [3.626, 0.687, 22.457], [1.868, 8.324, 24.467], [3.619, 0.952, 20.228], [3.625, 9.46, 14.927], [7.116, 0.687, 22.458], [0.121, 3.407, 22.644], [5.366, 8.328, 24.473], [1.872, 4.521, 22.933], [8.869, 5.884, 24.413], [5.371, 3.081, 24.459], [5.28, 10.066, 20.52], [8.218, 1.708, 13.699], [9.016, 7.278, 20.495], [5.566, 9.082, 13.271], [2.036, 3.238, 18.015], [6.495, 3.112, 11.922], [3.365, 10.021, 18.529], [8.622, 9.589, 13.41], [3.617, 0.075, 16.413], [3.706, 3.966, 14.866], [0.079, 1.978, 17.386], [8.068, 3.061, 15.714], [8.792, 3.403, 18.227], [7.004, 4.906, 18.724], [3.689, 1.769, 15.765], [8.766, 8.718, 19.206], [6.986, 8.404, 11.711], [0.373, 4.907, 18.551], [3.492, 4.965, 18.866], [1.712, 8.775, 13.658], [10.024, 1.963, 12.596], [4.64, 6.427, 15.242]]}, "run_times": ["melt and quench of 2 cells with the learned potential PET-MAD, 64 runs (166 atoms): 2,450 to 6,468 s each on 4 vCPUs (AMD EPYC, Intel Xeon).", "r²SCAN relaxation, 128 runs (166 atoms): 124 to 1,191 s each on 16 vCPUs (AMD EPYC, Intel Xeon).", "HSE06 single point, 4 runs (166 atoms): 526 to 824 s each on 16 vCPUs (AMD EPYC, Intel Xeon)."]}